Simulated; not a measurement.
{"formula": "ScSeS", "space_group": "C2/m", "property": "Seebeck coefficient against doping and temperature", "of": {"carriers": "electrons"}, "method": {"name": "Boltzmann equation at a constant relaxation time, on HSE06's bands with spin–orbit coupling, as our own script fitted them to its levels and r²SCAN's", "program": "The DFT code and BoltzTraP2 26.3.1", "known_error": "In our tests on 16 doped crystals with gaps under 1 eV in r²SCAN, it missed 66 measured coefficients by 20 μV/K in the median, and nine in ten by under 70."}, "notes": ["BoltzTraP2 interpolated the bands from 599 k-points that symmetry leaves distinct, and misses further points near the edges by about 1 meV.", "Each mass is that of one parabolic band with as many electrons and the same conductivity or Seebeck coefficient. Those are of the electrons alone, and count the undoped crystal's own among them.", "The values without an axis are for grains of all orientations side by side. In so low a symmetry the axes are the conductivity's principal ones, which are found anew at each doping and temperature.", "While one sign of carrier conducts, the coefficient depends on how the relaxation time changes with energy, and not on its length. The second set of values has scattering in proportion to the density of states, which in doped crystals missed measurements by more, nearly always falling short, and sometimes had the wrong sign.", "The highest power factor is sought among the dopings of 10¹⁷ to 10²¹ per cm³ that give the coefficient the carriers' own sign, and leave the Fermi level within 0.5 eV of the gap.", "Doping only moves the Fermi level in the static crystal's bands, which is crude at 10²¹ per cm³. Phonon drag and polarons are left out, and whether the crystal can be so doped or so heated isn't calculated."], "caution": "Some of these results are doubtful; see the notes after them.", "values": {"net_doping_per_cm3": [1e+18, 1e+19, 1e+20, 1e+21], "seebeck_coefficient_microvolt_per_K": {"300 K": [-478, -283, -113, -31], "600 K": [-570, -373, -186, -59], "900 K": [-422, -424, -236, -83]}, "seebeck_coefficient_with_scattering_by_density_of_states_microvolt_per_K": {"300 K": [-427, -235, -77, -13], "600 K": [-516, -319, -136, -29], "900 K": [-470, -368, -180, -46]}, "seebeck_coefficient_by_axis_microvolt_per_K": {"best conducting": {"300 K": [-478, -283, -113, -34], "600 K": [-571, -374, -187, -63], "900 K": [-420, -427, -239, -88]}, "second": {"300 K": [-476, -281, -110, -22], "600 K": [-564, -367, -180, -45], "900 K": [-380, -413, -225, -68]}, "third": {"300 K": [-482, -286, -116, -35], "600 K": [-576, -379, -192, -63], "900 K": [-489, -432, -243, -85]}}, "conductivity_over_relaxation_time_1e18_per_ohm_m_s": {"300 K": [0.055, 0.55, 5.3, 41], "600 K": [0.052, 0.52, 5.0, 40], "900 K": [0.069, 0.49, 4.7, 39]}, "conductivity_over_relaxation_time_by_axis_1e18_per_ohm_m_s": {"best conducting": {"300 K": [0.091, 0.91, 8.8, 70], "600 K": [0.086, 0.86, 8.4, 69], "900 K": [0.11, 0.81, 7.9, 67]}, "second": {"300 K": [0.045, 0.45, 4.3, 28], "600 K": [0.042, 0.42, 4.0, 27], "900 K": [0.055, 0.38, 3.6, 25]}, "third": {"300 K": [0.028, 0.28, 2.8, 24], "600 K": [0.028, 0.28, 2.7, 24], "900 K": [0.036, 0.27, 2.6, 23]}}, "undoped_seebeck_coefficient_microvolt_per_K": {"600 K": -66, "900 K": -48}, "undoped_seebeck_coefficient_with_scattering_by_density_of_states_microvolt_per_K": {"600 K": -279, "900 K": -292}, "undoped_seebeck_coefficient_by_axis_microvolt_per_K": {"best conducting": {"600 K": -108, "900 K": -15}, "second": {"600 K": 118, "900 K": 18}, "third": {"600 K": -330, "900 K": -294}}, "undoped_conductivity_over_relaxation_time_1e18_per_ohm_m_s": {"600 K": 0.0012, "900 K": 0.046}, "undoped_conductivity_over_relaxation_time_by_axis_1e18_per_ohm_m_s": {"best conducting": {"600 K": 0.0019, "900 K": 0.078}, "second": {"600 K": 0.0012, "900 K": 0.04}, "third": {"600 K": 0.00056, "900 K": 0.021}}, "undoped_carriers_of_each_sign_per_cm3": {"600 K": 1.3e+16, "900 K": 5.4e+17}, "fermi_level_above_the_conduction_band_bottom_eV": {"300 K": [-0.08, -0.02, 0.08, 0.34], "600 K": [-0.21, -0.09, 0.05, 0.33], "900 K": [-0.36, -0.19, 0.0, 0.32]}, "conductivity_mass_in_electron_masses": {"300 K": [0.51, 0.51, 0.53, 0.69], "600 K": [0.54, 0.54, 0.56, 0.71], "900 K": [0.58, 0.58, 0.6, 0.73]}, "seebeck_mass_in_electron_masses": {"300 K": [0.89, 0.89, 0.9, 1.0], "600 K": [0.91, 0.91, 0.92, 1.0], "900 K": [0.93, 0.93, 0.94, 0.97]}, "highest_power_factor_over_relaxation_time_1e10_W_per_m_K2_s": {"300 K": 6.9, "600 K": 19, "900 K": 32}, "doping_at_that_power_factor_per_cm3": {"300 K": 7e+19, "600 K": 2e+20, "900 K": 4e+20}, "seebeck_coefficient_at_that_power_factor_microvolt_per_K": {"300 K": -132, "600 K": -136, "900 K": -143}, "gap_of_these_bands_eV": 0.89}, "structure": {"cell": {"a": 13.991, "b": 3.818, "c": 5.153, "beta": 98.12}, "sites": [["Sc", "4i", 0.1779, 0, 0.222], ["Se", "4i", 0.4622, 0, 0.7792], ["S", "4i", 0.1944, 0, 0.729]], "relaxed_in": "r²SCAN", "starting_structure": "a calculated one from the Alexandria database"}, "ground_state": {"method": "r²SCAN", "program": "dft", "energy_above_hull_meV_per_atom": 63, "magnetic_order": "none"}, "notes_on_the_results": {"notes": ["The bands are r²SCAN's, corrected by a fit to HSE06's own levels at 61 k-points. Near the edges the fit misses a point that is left out of it by about 4 meV, on average.", "The bands have a gap of 0.89 eV, against a gap of 0.35 eV in r²SCAN with spin–orbit coupling.", "Within 0.3 eV of their bottom, the conduction bands have minima at a point near k = (0, 0.31, 0) (2 valleys). Here k is in the reciprocal axes of the conventional cell. Valleys with a barrier of under 15 meV between them count as one.", "The undoped crystal's own electrons and holes change the coefficient by 10 μV/K or more up to 10¹⁸ per cm³ at 900 K, and the second set's often at heavier doping and lower temperature too. Those values hang on the gap, and on giving electrons and holes the same relaxation time.", "The undoped values hang on the gap, and the coefficient above all on the assumption that electrons and holes have the same relaxation time. At 600 K they hold only for a perfect crystal, since a real one's defects can outnumber so few carriers. At 300 K the gap is too wide for the sums to give them.", "The remaining notes are on the crystal's structure and ground state.", "In r²SCAN, a gap as narrow as this crystal's is often half the real one, or less."]}, "run_times": {"this_property": ["r²SCAN+SOC single point with band energies, 8 runs (6 atoms, 162 k-points): from 8 s (bands at 12 k-points) to 24 s (bands at 149 k-points) on 16 vCPUs (AMD EPYC), summing to 1.9 min.", "Gaussian-process model of a hybrid's correction to the bands, 3 runs: 1 to 2 s each on 4 vCPUs (AMD EPYC), summing to 4 s.", "HSE06+SOC single point with band energies, 2 runs (6 atoms, 36 k-points, light settings): 46 s (bands at 20 k-points) and 48 s (bands at 28 k-points) on 16 vCPUs (AMD EPYC).", "BoltzTraP2, band interpolation and Boltzmann transport (6 atoms, 5 bands, 599 irreducible k-points): 5 s on 4 vCPUs (AMD EPYC).", "BoltzTraP2, band interpolation and search for valleys (6 atoms, 5 bands, 599 irreducible k-points): 5 s on 4 vCPUs (AMD EPYC).", "Together these used 57 vCPU-minutes."]}}